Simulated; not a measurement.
{"material": "amorphous Co₈₄B₁₆", "nominal_atomic_percent": {"B": 16.0, "Co": 84.0}, "how_its_cells_were_made": "The learned potential PET-OMat-S 1.0 cooled 4 melts of about 100 atoms (starting temperature 2400 to 2600 K) at 67 to 71 K/ps, with its pressure corrected to DFT's, to 45% of their starting temperature, and then to 300 K in a few ps. VASP, in r²SCAN at one k-point, with collinear spin from a ferromagnetic start, then relaxed each glass's atoms and volume at 0 K. So fast a quench leaves more disorder than a real glass has, and the composition may really crystallise or unmix.", "cell": "Number 2 of 4. One cell's values scatter about the glass's.", "atoms_in_the_cell": {"B": 16, "Co": 84}, "structure": {"method": "A learned potential's quench, relaxed in r²SCAN by VASP.", "cubic_cell_side_angstrom": 9.994, "positions_angstrom": {"B": [[9.49, 1.21, 8.51], [1.11, 3.57, 7.36], [8.94, 2.39, 3.76], [6.5, 3.21, 1.49], [1.48, 1.23, 2.1], [3.23, 5.98, 1.59], [4.21, 9.08, 0.8], [9.02, 6.05, 8.45], [4.17, 9.43, 3.77], [1.53, 8.96, 8.0], [9.98, 3.86, 3.52], [5.99, 1.16, 6.44], [2.07, 7.47, 8.89], [4.48, 2.85, 3.85], [6.04, 6.66, 0.0], [6.13, 7.89, 6.27]], "Co": [[6.97, 5.21, 1.11], [3.56, 8.58, 7.88], [5.05, 4.85, 4.94], [6.92, 5.58, 3.6], [5.25, 6.67, 1.91], [7.11, 5.46, 8.54], [9.32, 6.15, 1.75], [7.66, 1.51, 7.78], [4.07, 0.5, 9.4], [0.97, 5.32, 8.38], [7.37, 7.51, 2.31], [4.57, 2.73, 5.88], [7.35, 9.56, 6.1], [5.64, 9.46, 2.31], [1.82, 9.77, 6.04], [2.5, 4.29, 0.42], [6.02, 8.63, 0.08], [1.48, 6.45, 0.55], [7.39, 1.58, 2.54], [3.25, 1.18, 4.34], [2.84, 3.83, 4.37], [4.54, 2.81, 0.29], [4.19, 6.71, 6.14], [3.44, 8.1, 2.38], [5.92, 9.66, 7.98], [9.43, 6.16, 6.41], [1.39, 7.21, 2.9], [6.42, 3.25, 3.88], [5.5, 7.13, 8.11], [2.77, 4.67, 6.53], [8.06, 7.2, 9.98], [2.13, 2.28, 6.15], [0.27, 0.61, 0.28], [7.86, 7.69, 7.52], [2.87, 2.76, 2.33], [8.31, 4.11, 5.03], [5.62, 0.94, 4.41], [3.32, 0.42, 1.94], [1.59, 0.94, 8.16], [4.84, 5.05, 9.88], [8.32, 3.85, 2.38], [3.58, 6.06, 3.65], [9.57, 0.71, 2.54], [6.8, 3.43, 6.63], [9.11, 4.64, 0.01], [0.6, 4.1, 5.46], [0.5, 2.9, 9.12], [7.94, 9.56, 1.31], [3.86, 7.3, 0.09], [6.74, 5.86, 6.18], [7.7, 1.72, 5.21], [9.96, 8.39, 0.98], [8.94, 4.08, 7.54], [4.73, 9.26, 5.79], [1.57, 9.6, 3.42], [3.75, 0.86, 7.04], [0.33, 8.02, 5.2], [5.31, 2.15, 8.15], [1.78, 7.21, 6.87], [6.33, 1.05, 0.19], [6.81, 3.4, 9.36], [9.47, 5.91, 3.99], [9.79, 2.01, 6.58], [7.88, 7.5, 4.91], [1.55, 4.9, 2.61], [7.51, 9.57, 3.78], [9.37, 8.37, 3.17], [3.26, 5.9, 8.38], [8.22, 9.55, 9.05], [9.64, 9.58, 7.16], [5.01, 4.6, 7.52], [0.49, 2.99, 1.59], [9.6, 0.3, 4.87], [0.99, 2.13, 3.98], [4.72, 4.36, 2.31], [8.45, 2.16, 0.42], [5.11, 1.84, 2.25], [1.7, 6.01, 4.92], [5.46, 7.6, 4.16], [2.16, 9.11, 0.08], [2.32, 1.82, 0.26], [0.08, 7.72, 8.72], [2.87, 8.13, 4.77], [3.04, 3.1, 8.33]]}}, "density": {"method": "The volume that VASP's r²SCAN gave after the learned potential's quench.", "known_error": "Against 31 measured amorphous metals it was 3% high on average, and its root-mean-square error in a change was 9%.", "g_per_cm3": 8.52}}